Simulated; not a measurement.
{"material": "LaC₂ on 3C-SiC(110)", "family": "contacts to silicon carbide", "design": {"semiconductor": "3C-SiC", "face": "(110)", "contact": "LaC2"}, "name": "LaC₂ on 3C-SiC(110)", "semiconductor": "3C-SiC", "semiconductor_face": "(110)", "contact": "LaC2", "contact_structure": "relaxed from COD 4124622", "contact_space_group": "I4/mmm", "spin": "none, so any magnetic order is left out", "terminating_element": null, "segregated_element": null, "method": "Periodic cells of alternating semiconductor and contact, each with two interfaces and its own orientation of the contact, which takes the strain. The learned potential PET-MAD chose each cell's endings and arrangement. Our DFT code then relaxed all but the semiconductor's middle in r²SCAN (PAW, 480 eV). A barrier joins r²SCAN's Fermi level to the bulk's HSE06 band edges through the electrostatic potential in that middle, with spin–orbit coupling in the valence edge. It and the interface energy are means of the cell's two interfaces. The interface energy is against the bulk semiconductor and the strained contact, whose strain energy is the learned potential's, at the chemical potentials given, which are in the middle of any range that is left free, and against the pure element for any added atoms. That with no reservoir has each cell at the potentials that favour it least, of those that the two crystals allow. A relaxation has settled once its forces are under 0.12 eV/Å and the next step promises under 0.03 eV, or once they are under 0.35 eV/Å and two steps have gained under 0.03 eV.", "check_against_measurements": {"summary": "This method failed its comparison with measurements on such contacts. Against 8 published barriers of cleanly laid or reacted contacts on bare 6H-SiC, it was 0.39 eV off (root mean square), and 0.18 eV too high on average. Seven more, on oxygen-covered 3C-SiC, were 0.71 eV too low. Over all 15, the difference between two contacts was 0.51 eV off, which is worse than the 0.41 eV of predicting none, and had the right sign in only 12 of 23 pairs that differ by 0.2 eV or more. Most compounds, and interface energies, are unchecked. The calculated gaps are 0.11 to 0.14 eV under the measured ones in Hara's thesis (Kyoto University). So these values are this method's, and aren't known to be a real contact's.", "properties": {}}, "notes": ["every interface is clean and at 0 K; the search lets the outer 3 to 4 Å of each crystal mix, which for a reactive metal can take up most or all of the contact, as that may be only 11 Å thick", "the search is short and can miss the lowest arrangement, and the barriers have no image lowering or band bending", "the k-mesh is shifted to leave out the zone's centre, so states at a band's very edge aren't sampled; a negative barrier means that the Fermi level lies in the band, and its size is rough", "VASP supplied the band edges' small steps from the k-mesh to the true extrema, and the spin–orbit shift"], "caution": "Some of these results are doubtful; see the notes after them.", "electron_barrier_eV": 0.69, "hole_barrier_eV": 1.53, "hse06_band_gap_eV": 2.22, "interface_energy_J_per_m2": 1.79, "interface_energy_with_no_reservoir_J_per_m2": 2.1, "values_are": "means over the cells", "cells_without_a_result": 0, "barrier_standard_error_eV": 0.41, "barrier_standard_error_is": "from the difference between a cell's two interfaces", "chemical_potentials_against_the_elements_eV": {"Si": -0.41, "C": -0.3, "La": -0.6}, "cells": [{"contact_face": "(110)", "contact_strains_percent": [4.3, -6.8], "area_angstrom2": 53.6, "formula": "C71La15Si47", "electron_barrier_eV": 0.48, "hole_barrier_eV": 1.74, "interface_energy_J_per_m2": 1.73, "rough_electron_barriers_at_the_semiconductors_upper_and_lower_faces_from_the_field_in_its_middle_eV": [1.28, -0.31], "k_mesh": [6, 4, 1], "largest_force_eV_per_angstrom": 0.054, "relaxation_settled": true, "thickest_mixed_layer_angstrom": 0.0, "contact_atoms": 41, "contact_atoms_over_3.6_angstrom_from_the_semiconductors": 27, "structure_from_the_learned_potential": {"lattice_angstrom": [[3.079, 4.354, 0.0], [-9.236, 4.354, 0.0], [2.936, -2.972, 32.158]], "species": ["C", "C", "C", "C", "La", "C", "La", "C", "La", "C", "C", "La", "La", "La", "Si", "Si", "C", "Si", "C", "C", "C", "C", "Si", "Si", "Si", "Si", "Si", "C", "Si", "C", "Si", "C", "Si", "C", "Si", "C", "Si", "C", "Si", "C", "Si", "C", "Si", "C", "Si", "C", "Si", "C", "Si", "C", "Si", "C", "Si", "C", "Si", "C", "Si", "C", "Si", "C", "Si", "C", "Si", "C", "Si", "C", "Si", "C", "Si", "C", "Si", "C", "Si", "C", "Si", "C", "Si", "C", "Si", "C", "Si", "C", "Si", "C", "Si", "C", "Si", "C", "Si", "C", "Si", "C", "C", "C", "C", "Si", "Si", "Si", "Si", "C", "Si", "Si", "Si", "C", "C", "C", "C", "C", "C", "La", "La", "La", "C", "C", "C", "C", "La", "La", "C", "La", "C", "C", "C", "C", "La", "La", "La", "C", "C", "C", "C", "C", "C"], "cartesian_positions_angstrom": [[-0.827, 4.824, -12.613], [-4.928, 4.73, -12.541], [-8.125, 3.893, -12.462], [-3.944, 3.895, -12.511], [-1.853, 2.214, -12.626], [0.155, 0.394, -12.412], [-2.941, 6.526, -12.567], [0.128, 3.964, -12.47], [-7.07, 6.494, -12.378], [-6.725, 6.188, -9.919], [-2.953, 6.442, -9.898], [-0.811, 5.021, -9.927], [-4.691, 4.532, -9.777], [-8.184, 3.888, -9.678], [1.641, 2.426, -8.435], [-1.695, 2.431, -8.379], [-0.007, 3.304, -8.408], [-2.945, 6.497, -8.086], [-4.458, 5.406, -7.031], [-7.701, 5.418, -7.025], [-1.619, 5.509, -6.969], [-1.601, 1.146, -6.919], [-2.968, 4.181, -6.915], [-6.11, 4.369, -6.944], [-0.037, 4.408, -6.938], [2.955, 4.338, -6.941], [-4.596, 6.513, -5.427], [-6.146, 3.289, -5.386], [-1.548, 6.53, -5.376], [-3.078, 3.224, -5.342], [-7.72, 6.513, -5.412], [-6.161, 7.595, -5.413], [-1.535, 2.18, -5.361], [-0.016, 3.288, -5.397], [-6.157, 4.354, -3.848], [-4.618, 5.442, -3.848], [-3.079, 4.354, -3.848], [-1.539, 5.442, -3.848], [-9.236, 4.354, -3.848], [-7.696, 5.442, -3.848], [0.0, 4.354, -3.848], [-1.539, 1.088, -3.848], [-4.618, 6.531, -2.309], [-6.157, 3.265, -2.309], [-4.618, 2.177, -2.309], [-3.079, 3.265, -2.309], [-7.696, 6.531, -2.309], [-6.157, 7.619, -2.309], [-1.539, 2.177, -2.309], [0.0, 3.265, -2.309], [-6.157, 4.354, -0.77], [-4.618, 5.442, -0.77], [-3.079, 4.354, -0.77], [-1.539, 5.442, -0.77], [-6.157, 8.708, -0.77], [-7.696, 5.442, -0.77], [0.0, 4.354, -0.77], [-1.539, 1.088, -0.77], [-4.618, 6.531, 0.77], [-6.157, 3.265, 0.77], [-4.618, 2.177, 0.77], [-3.079, 3.265, 0.77], [-7.696, 6.531, 0.77], [-6.157, 7.619, 0.77], [-1.539, 2.177, 0.77], [0.0, 3.265, 0.77], [-6.157, 4.354, 2.309], [-4.618, 5.442, 2.309], [-3.079, 4.354, 2.309], [-1.539, 5.442, 2.309], [-9.236, 4.354, 2.309], [-7.696, 5.442, 2.309], [0.0, 4.354, 2.309], [-1.539, 1.088, 2.309], [-4.618, 6.531, 3.848], [-6.157, 3.265, 3.848], [-4.618, 2.177, 3.848], [-3.079, 3.265, 3.848], [-7.696, 6.531, 3.848], [-6.157, 7.619, 3.848], [-1.539, 2.177, 3.848], [0.0, 3.265, 3.848], [-6.152, 4.362, 5.384], [-4.617, 5.451, 5.4], [-3.089, 4.342, 5.39], [-1.55, 5.429, 5.389], [-9.225, 4.369, 5.386], [-7.686, 5.46, 5.381], [-0.004, 4.352, 5.39], [-1.539, 1.089, 5.386], [1.557, 2.222, 6.924], [-3.105, 3.206, 6.918], [-6.143, 3.246, 6.914], [-0.011, 3.256, 6.933], [-6.135, 7.648, 6.949], [-1.542, 2.155, 6.962], [-4.618, 6.542, 6.97], [-1.558, 6.476, 6.969], [-6.138, 4.447, 8.358], [-7.654, 5.5, 8.39], [-3.123, 4.338, 8.379], [0.043, 0.146, 8.401], [-0.016, 4.396, 8.429], [-1.55, 1.067, 8.461], [-1.585, 5.37, 8.484], [-4.606, 5.472, 8.496], [-3.324, 3.533, 10.064], [0.09, 3.492, 10.1], [-5.827, 8.226, 10.149], [-2.947, 6.418, 10.448], [-6.951, 5.902, 10.757], [-1.695, 1.456, 11.0], [-3.635, 3.507, 11.288], [0.174, 3.378, 11.364], [-5.516, 8.168, 11.386], [-2.925, 6.157, 13.064], [-4.07, 3.626, 13.868], [-5.133, 7.93, 13.941], [-6.166, 5.314, 13.842], [0.123, 3.449, 13.975], [-2.046, 1.793, 13.908], [-1.062, 0.961, 13.933], [-7.144, 6.147, 13.895], [-2.77, 5.956, 14.308], [-2.558, 5.758, 16.905], [-6.656, 5.757, 16.758], [-1.521, 1.366, 16.796], [-0.479, 3.985, 16.762], [-4.558, 3.998, 16.765], [-5.594, 8.355, 16.781], [0.486, 3.128, 16.756], [-3.607, 3.142, 16.765], [-4.624, 7.502, 16.824]]}, "structure_relaxed_in_r2scan": {"lattice_angstrom": [[3.079, 4.354, 0.0], [-9.236, 4.354, 0.0], [2.925, -2.979, 32.251]], "species": ["C", "C", "C", "C", "La", "C", "La", "C", "La", "C", "C", "La", "La", "La", "Si", "Si", "C", "Si", "C", "C", "C", "C", "Si", "Si", "Si", "Si", "Si", "C", "Si", "C", "Si", "C", "Si", "C", "Si", "C", "Si", "C", "Si", "C", "Si", "C", "Si", "C", "Si", "C", "Si", "C", "Si", "C", "Si", "C", "Si", "C", "Si", "C", "Si", "C", "Si", "C", "Si", "C", "Si", "C", "Si", "C", "Si", "C", "Si", "C", "Si", "C", "Si", "C", "Si", "C", "Si", "C", "Si", "C", "Si", "C", "Si", "C", "Si", "C", "Si", "C", "Si", "C", "Si", "C", "C", "C", "C", "Si", "Si", "Si", "Si", "C", "Si", "Si", "Si", "C", "C", "C", "C", "C", "C", "La", "La", "La", "C", "C", "C", "C", "La", "La", "C", "La", "C", "C", "C", "C", "La", "La", "La", "C", "C", "C", "C", "C", "C"], "cartesian_positions_angstrom": [[-0.819, 4.784, -12.656], [-4.916, 4.727, -12.589], [-8.089, 3.879, -12.495], [-3.927, 3.885, -12.625], [-1.844, 2.174, -12.735], [0.176, 0.384, -12.469], [-2.934, 6.524, -12.628], [0.155, 3.938, -12.6], [-7.018, 6.469, -12.484], [-6.742, 6.2, -9.945], [-2.914, 6.416, -9.905], [-0.795, 4.994, -9.991], [-4.727, 4.57, -9.857], [-8.238, 3.951, -9.764], [1.648, 2.433, -8.446], [-1.662, 2.403, -8.394], [-0.003, 3.312, -8.401], [-2.944, 6.495, -8.098], [-4.451, 5.413, -7.048], [-7.706, 5.422, -7.035], [-1.627, 5.508, -6.967], [-1.599, 1.158, -6.909], [-2.967, 4.194, -6.9], [-6.114, 4.381, -6.954], [-0.031, 4.413, -6.936], [2.952, 4.343, -6.947], [-4.594, 6.516, -5.426], [-6.144, 3.294, -5.389], [-1.548, 6.529, -5.374], [-3.08, 3.225, -5.337], [-7.722, 6.511, -5.414], [-6.163, 7.594, -5.416], [-1.534, 2.183, -5.356], [-0.015, 3.293, -5.391], [-6.157, 4.354, -3.848], [-4.618, 5.442, -3.848], [-3.079, 4.354, -3.848], [-1.539, 5.442, -3.848], [-9.236, 4.354, -3.848], [-7.696, 5.442, -3.848], [0.0, 4.354, -3.848], [-1.539, 1.088, -3.848], [-4.618, 6.531, -2.309], [-6.157, 3.265, -2.309], [-4.618, 2.177, -2.309], [-3.079, 3.265, -2.309], [-7.696, 6.531, -2.309], [-6.157, 7.619, -2.309], [-1.539, 2.177, -2.309], [0.0, 3.265, -2.309], [-6.157, 4.354, -0.77], [-4.618, 5.442, -0.77], [-3.079, 4.354, -0.77], [-1.539, 5.442, -0.77], [-6.157, 8.708, -0.77], [-7.696, 5.442, -0.77], [0.0, 4.354, -0.77], [-1.539, 1.088, -0.77], [-4.618, 6.531, 0.77], [-6.157, 3.265, 0.77], [-4.618, 2.177, 0.77], [-3.079, 3.265, 0.77], [-7.696, 6.531, 0.77], [-6.157, 7.619, 0.77], [-1.539, 2.177, 0.77], [0.0, 3.265, 0.77], [-6.157, 4.354, 2.309], [-4.618, 5.442, 2.309], [-3.079, 4.354, 2.309], [-1.539, 5.442, 2.309], [-9.236, 4.354, 2.309], [-7.696, 5.442, 2.309], [0.0, 4.354, 2.309], [-1.539, 1.088, 2.309], [-4.618, 6.531, 3.848], [-6.157, 3.265, 3.848], [-4.618, 2.177, 3.848], [-3.079, 3.265, 3.848], [-7.696, 6.531, 3.848], [-6.157, 7.619, 3.848], [-1.539, 2.177, 3.848], [0.0, 3.265, 3.848], [-6.151, 4.366, 5.388], [-4.616, 5.454, 5.391], [-3.088, 4.349, 5.387], [-1.548, 5.434, 5.383], [-9.225, 4.371, 5.388], [-7.687, 5.462, 5.383], [-0.004, 4.356, 5.388], [-1.539, 1.091, 5.383], [1.56, 2.218, 6.937], [-3.098, 3.218, 6.912], [-6.144, 3.26, 6.91], [-0.006, 3.257, 6.926], [-6.136, 7.645, 6.945], [-1.543, 2.166, 6.954], [-4.607, 6.549, 6.963], [-1.56, 6.496, 6.961], [-6.117, 4.441, 8.387], [-7.653, 5.507, 8.419], [-3.112, 4.363, 8.36], [0.04, 0.15, 8.385], [-0.024, 4.407, 8.404], [-1.55, 1.081, 8.46], [-1.578, 5.393, 8.476], [-4.589, 5.489, 8.482], [-3.354, 3.561, 10.048], [0.033, 3.511, 10.079], [-5.816, 8.208, 10.136], [-2.964, 6.415, 10.51], [-6.977, 5.901, 10.82], [-1.747, 1.444, 10.988], [-3.707, 3.494, 11.258], [0.142, 3.323, 11.331], [-5.414, 8.066, 11.334], [-2.887, 6.094, 13.104], [-4.105, 3.6, 13.858], [-5.168, 7.916, 13.923], [-6.199, 5.288, 13.856], [0.105, 3.406, 13.948], [-2.04, 1.74, 13.906], [-1.057, 0.9, 13.939], [-7.179, 6.134, 13.877], [-2.718, 5.859, 14.346], [-2.568, 5.731, 16.929], [-6.657, 5.718, 16.697], [-1.525, 1.342, 16.786], [-0.478, 3.953, 16.796], [-4.574, 3.97, 16.801], [-5.619, 8.321, 16.794], [0.495, 3.107, 16.779], [-3.612, 3.123, 16.809], [-4.633, 7.481, 16.843]]}}, {"contact_face": "(103)", "contact_strains_percent": [6.9, -6.4], "area_angstrom2": 53.6, "formula": "C73La14Si53", "electron_barrier_eV": 0.9, "hole_barrier_eV": 1.33, "interface_energy_J_per_m2": 1.85, "rough_electron_barriers_at_the_semiconductors_upper_and_lower_faces_from_the_field_in_its_middle_eV": [1.12, 0.67], "k_mesh": [4, 4, 1], "largest_force_eV_per_angstrom": 0.111, "relaxation_settled": true, "thickest_mixed_layer_angstrom": 0.0, "contact_atoms": 36, "contact_atoms_over_3.6_angstrom_from_the_semiconductors": 22, "structure_from_the_learned_potential": {"lattice_angstrom": [[6.157, 4.354, 0.0], [-6.157, 4.354, 0.0], [3.662, -0.42, 33.084]], "species": ["C", "C", "La", "La", "C", "C", "C", "La", "La", "Si", "C", "Si", "C", "C", "C", "Si", "Si", "Si", "C", "Si", "Si", "Si", "Si", "C", "C", "Si", "C", "C", "C", "C", "Si", "C", "C", "Si", "Si", "Si", "Si", "C", "Si", "C", "Si", "C", "Si", "C", "Si", "C", "Si", "C", "Si", "C", "Si", "C", "Si", "C", "Si", "C", "Si", "C", "Si", "C", "Si", "C", "Si", "C", "Si", "C", "Si", "C", "Si", "C", "Si", "C", "Si", "C", "Si", "C", "Si", "C", "Si", "C", "Si", "C", "Si", "C", "Si", "C", "Si", "C", "Si", "C", "Si", "C", "Si", "C", "Si", "C", "Si", "C", "Si", "C", "Si", "C", "C", "Si", "Si", "Si", "C", "C", "Si", "Si", "C", "C", "Si", "La", "La", "C", "C", "C", "La", "La", "C", "C", "C", "C", "La", "La", "C", "C", "C", "C", "La", "La", "C", "C", "C", "C", "La", "La", "C", "C"], "cartesian_positions_angstrom": [[3.643, 3.994, -14.478], [0.293, 1.75, -14.777], [0.684, 4.492, -14.29], [-2.666, 2.524, -14.131], [-1.732, 5.003, -14.096], [-2.922, 5.29, -13.776], [0.837, 6.71, -13.206], [-5.036, 5.109, -12.504], [-1.525, 7.003, -12.286], [1.556, 6.655, -11.532], [-3.056, 3.28, -11.504], [-1.337, 2.547, -11.353], [1.478, 5.399, -10.099], [-1.553, 5.492, -10.026], [-1.475, 1.082, -10.062], [-3.056, 4.426, -10.024], [-0.138, 4.345, -10.007], [3.082, 4.398, -10.04], [1.554, 1.093, -9.991], [-6.073, 4.36, -9.876], [-1.55, 6.528, -8.51], [1.545, 2.188, -8.52], [1.54, 6.508, -8.488], [-3.079, 3.246, -8.49], [3.08, 3.297, -8.496], [-1.534, 2.175, -8.46], [-0.001, 3.263, -8.46], [0.002, 7.586, -8.417], [1.54, 5.435, -6.941], [-1.55, 5.448, -6.936], [-3.082, 4.348, -6.944], [1.545, 1.102, -6.937], [-1.536, 1.081, -6.928], [-0.009, 4.359, -6.932], [3.08, 4.353, -6.937], [0.012, 0.003, -6.908], [1.541, 6.529, -5.394], [-0.001, 3.268, -5.388], [-1.542, 6.528, -5.395], [-3.08, 3.266, -5.391], [-1.54, 2.18, -5.39], [3.079, 3.268, -5.391], [1.541, 2.178, -5.394], [0.001, 7.616, -5.38], [-3.079, 4.354, -3.848], [1.539, 5.442, -3.848], [0.0, 0.0, -3.848], [-1.539, 5.442, -3.848], [0.0, 4.354, -3.848], [-1.539, 1.088, -3.848], [3.079, 4.354, -3.848], [1.539, 1.088, -3.848], [-1.539, 6.531, -2.309], [-3.079, 3.265, -2.309], [1.539, 2.177, -2.309], [0.0, 7.619, -2.309], [1.539, 6.531, -2.309], [0.0, 3.265, -2.309], [-1.539, 2.177, -2.309], [3.079, 3.265, -2.309], [-6.157, 4.354, -0.77], [-1.539, 5.442, -0.77], [3.079, 4.354, -0.77], [1.539, 1.088, -0.77], [-3.079, 4.354, -0.77], [1.539, 5.442, -0.77], [0.0, 4.354, -0.77], [-1.539, 1.088, -0.77], [1.539, 2.177, 0.77], [0.0, 7.619, 0.77], [-1.539, 2.177, 0.77], [3.079, 3.265, 0.77], [-1.539, 6.531, 0.77], [-3.079, 3.265, 0.77], [1.539, 6.531, 0.77], [0.0, 3.265, 0.77], [3.079, 4.354, 2.309], [1.539, 1.088, 2.309], [0.0, 4.354, 2.309], [-1.539, 1.088, 2.309], [-6.157, 4.354, 2.309], [-1.539, 5.442, 2.309], [-3.079, 4.354, 2.309], [1.539, 5.442, 2.309], [-1.539, 2.177, 3.848], [3.079, 3.265, 3.848], [1.539, 6.531, 3.848], [0.0, 3.265, 3.848], [1.539, 2.177, 3.848], [0.0, 7.619, 3.848], [-1.539, 6.531, 3.848], [-3.079, 3.265, 3.848], [-0.015, 4.334, 5.444], [-1.518, 1.077, 5.38], [-3.081, 4.33, 5.457], [1.527, 5.424, 5.362], [3.087, 4.386, 5.34], [-4.62, 5.437, 5.411], [0.009, -0.004, 5.384], [-1.547, 5.442, 5.408], [1.621, 6.55, 6.836], [3.047, 3.301, 6.821], [-3.033, 3.193, 6.924], [-1.601, 6.571, 6.914], [-1.478, 2.193, 6.942], [1.483, 2.247, 6.94], [-0.013, 3.311, 6.972], [0.029, 7.578, 6.978], [0.126, 0.103, 8.429], [3.162, 4.302, 8.394], [-1.471, 1.038, 8.483], [1.595, 1.242, 8.521], [-2.845, 5.972, 9.061], [0.088, 4.965, 9.274], [-3.036, 2.911, 9.52], [0.343, 7.706, 9.904], [-2.266, 5.263, 10.633], [0.82, 7.254, 11.019], [1.193, 1.29, 11.313], [4.182, 3.559, 11.254], [1.089, 4.056, 11.551], [-1.937, 1.95, 11.812], [-1.318, 1.48, 12.823], [1.654, 3.695, 12.642], [-1.336, 4.334, 12.97], [1.795, 6.373, 13.216], [-4.116, 4.764, 13.619], [-1.174, 7.009, 13.549], [-3.637, 4.303, 14.723], [-0.603, 6.577, 14.616], [2.618, 2.768, 14.984], [5.804, 4.898, 15.101], [-0.34, 3.346, 15.369], [2.776, 5.445, 15.519], [0.11, 2.93, 16.494], [3.43, 5.015, 16.536], [0.309, 5.646, 16.853], [-2.735, 3.382, 16.971], [-2.66, 6.173, 17.22], [0.646, 8.326, 17.498]]}, "structure_relaxed_in_r2scan": {"lattice_angstrom": [[6.157, 4.354, 0.0], [-6.157, 4.354, 0.0], [3.555, -0.459, 33.098]], "species": ["C", "C", "La", "La", "C", "C", "C", "La", "La", "Si", "C", "Si", "C", "C", "C", "Si", "Si", "Si", "C", "Si", "Si", "Si", "Si", "C", "C", "Si", "C", "C", "C", "C", "Si", "C", "C", "Si", "Si", "Si", "Si", "C", "Si", "C", "Si", "C", "Si", "C", "Si", "C", "Si", "C", "Si", "C", "Si", "C", "Si", "C", "Si", "C", "Si", "C", "Si", "C", "Si", "C", "Si", "C", "Si", "C", "Si", "C", "Si", "C", "Si", "C", "Si", "C", "Si", "C", "Si", "C", "Si", "C", "Si", "C", "Si", "C", "Si", "C", "Si", "C", "Si", "C", "Si", "C", "Si", "C", "Si", "C", "Si", "C", "Si", "C", "Si", "C", "C", "Si", "Si", "Si", "C", "C", "Si", "Si", "C", "C", "Si", "La", "La", "C", "C", "C", "La", "La", "C", "C", "C", "C", "La", "La", "C", "C", "C", "C", "La", "La", "C", "C", "C", "C", "La", "La", "C", "C"], "cartesian_positions_angstrom": [[3.714, 4.045, -14.545], [0.43, 1.745, -14.817], [0.741, 4.516, -14.375], [-2.643, 2.578, -14.163], [-1.653, 5.056, -14.131], [-2.804, 5.357, -13.697], [0.839, 6.717, -13.209], [-4.963, 5.132, -12.528], [-1.464, 7.18, -12.304], [1.57, 6.651, -11.543], [-3.051, 3.29, -11.54], [-1.333, 2.523, -11.384], [1.456, 5.386, -10.124], [-1.566, 5.517, -10.047], [-1.497, 1.048, -10.09], [-3.059, 4.438, -10.041], [-0.169, 4.33, -10.022], [3.054, 4.453, -9.922], [1.552, 1.114, -9.986], [-6.061, 4.358, -9.885], [-1.551, 6.521, -8.514], [1.53, 2.184, -8.508], [1.522, 6.515, -8.476], [-3.089, 3.24, -8.505], [3.073, 3.289, -8.473], [-1.544, 2.172, -8.453], [-0.014, 3.258, -8.458], [-0.007, 7.592, -8.418], [1.532, 5.431, -6.94], [-1.555, 5.444, -6.941], [-3.088, 4.347, -6.946], [1.539, 1.098, -6.934], [-1.54, 1.078, -6.927], [-0.018, 4.351, -6.93], [3.074, 4.357, -6.914], [0.009, -0.0, -6.905], [1.536, 6.53, -5.39], [-0.004, 3.267, -5.388], [-1.545, 6.524, -5.394], [-3.083, 3.263, -5.396], [-1.541, 2.18, -5.384], [3.076, 3.263, -5.388], [1.537, 2.175, -5.391], [-0.002, 7.615, -5.38], [-3.079, 4.354, -3.848], [1.539, 5.442, -3.848], [0.0, 0.0, -3.848], [-1.539, 5.442, -3.848], [0.0, 4.354, -3.848], [-1.539, 1.088, -3.848], [3.079, 4.354, -3.848], [1.539, 1.088, -3.848], [-1.539, 6.531, -2.309], [-3.079, 3.265, -2.309], [1.539, 2.177, -2.309], [0.0, 7.619, -2.309], [1.539, 6.531, -2.309], [0.0, 3.265, -2.309], [-1.539, 2.177, -2.309], [3.079, 3.265, -2.309], [-6.157, 4.354, -0.77], [-1.539, 5.442, -0.77], [3.079, 4.354, -0.77], [1.539, 1.088, -0.77], [-3.079, 4.354, -0.77], [1.539, 5.442, -0.77], [0.0, 4.354, -0.77], [-1.539, 1.088, -0.77], [1.539, 2.177, 0.77], [0.0, 7.619, 0.77], [-1.539, 2.177, 0.77], [3.079, 3.265, 0.77], [-1.539, 6.531, 0.77], [-3.079, 3.265, 0.77], [1.539, 6.531, 0.77], [0.0, 3.265, 0.77], [3.079, 4.354, 2.309], [1.539, 1.088, 2.309], [0.0, 4.354, 2.309], [-1.539, 1.088, 2.309], [-6.157, 4.354, 2.309], [-1.539, 5.442, 2.309], [-3.079, 4.354, 2.309], [1.539, 5.442, 2.309], [-1.539, 2.177, 3.848], [3.079, 3.265, 3.848], [1.539, 6.531, 3.848], [0.0, 3.265, 3.848], [1.539, 2.177, 3.848], [0.0, 7.619, 3.848], [-1.539, 6.531, 3.848], [-3.079, 3.265, 3.848], [-0.013, 4.338, 5.436], [-1.516, 1.074, 5.383], [-3.074, 4.337, 5.448], [1.529, 5.427, 5.363], [3.083, 4.384, 5.339], [-4.616, 5.438, 5.414], [0.011, -0.003, 5.375], [-1.544, 5.448, 5.407], [1.631, 6.564, 6.825], [3.04, 3.314, 6.837], [-3.022, 3.208, 6.919], [-1.6, 6.578, 6.913], [-1.478, 2.2, 6.93], [1.482, 2.246, 6.938], [-0.008, 3.319, 6.971], [0.03, 7.584, 6.974], [0.113, 0.112, 8.423], [3.139, 4.357, 8.391], [-1.478, 1.054, 8.495], [1.585, 1.247, 8.547], [-2.846, 5.987, 9.029], [0.085, 4.896, 9.283], [-3.045, 2.95, 9.535], [0.339, 7.69, 9.897], [-2.269, 5.322, 10.624], [0.822, 7.231, 10.999], [1.128, 1.33, 11.309], [4.172, 3.567, 11.305], [1.085, 4.073, 11.58], [-1.954, 2.014, 11.804], [-1.376, 1.508, 12.822], [1.686, 3.683, 12.649], [-1.347, 4.37, 12.983], [1.755, 6.367, 13.224], [-4.136, 4.778, 13.575], [-1.165, 7.032, 13.555], [-3.699, 4.304, 14.698], [-0.653, 6.56, 14.647], [2.612, 2.771, 14.986], [5.785, 4.893, 15.102], [-0.309, 3.346, 15.33], [2.737, 5.467, 15.504], [0.027, 2.939, 16.506], [3.431, 5.001, 16.482], [0.264, 5.648, 16.835], [-2.796, 3.39, 16.923], [-2.676, 6.153, 17.22], [0.592, 8.354, 17.452]]}}], "notes_on_the_results": {"notes": ["at electron barriers under 0.02 eV the Fermi level is inside r²SCAN's own conduction band, whose electrons may hold the barrier up", "the search could add or remove atoms at the chemical potentials given, as if from a reservoir, and the interface energy includes what that gained; had the two crystals been their only source, with pure elements left over, the same cells would give 2.10 J/m², or less if those elements reacted in turn"]}, "run_times": ["structure search with the learned potential PET-MAD, 3 runs (133 to 163 atoms): 726 to 1,091 s each on 16 vCPUs (AMD EPYC).", "r²SCAN relaxation in our DFT code, 2 runs (133 to 140 atoms): 74 to 104 s each on 16 vCPUs (AMD EPYC).", "r²SCAN single point in our DFT code (133 atoms): 402 s on 16 vCPUs (Intel Xeon).", "r²SCAN single point in our DFT code (140 atoms): 133 s on 16 vCPUs (Intel Xeon)."]}